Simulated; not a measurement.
{"material": "amorphous SiO₂/largely crystalline HfO₂ with an oxide layer of 75% Al and 25% Lu", "family": "dipole layers between amorphous silica and largely crystalline hafnia", "design": {"dopant": "Al", "codopant": "Lu", "share": 25}, "added_cations_1e14_per_cm2": {"Al": 5.44, "Lu": 1.81}, "method": "Learned potentials made this structure. NEP89 quenched the two films, and PET-MAD relaxed them, and then, with every mass set to 25 u, melted the middle of the stack at 5000 K, held it at 3200 K for 4.5 ps, cooled it to 1400 K in 9 ps and then to 100 K, and relaxed it. r²SCAN at 500 eV (PAW, Γ point, dipole correction) then relaxed it for up to 12 steps, towards 0.12 eV/Å. Atoms tagged 0 stayed where the potentials put them, and those tagged 2 moved as one body. The undoped stacks' and crystalline oxides' values were calculated beforehand in the DFT code, with the same PAW files. A threshold shift is the vacuum step of a blank, which is the same stack with a layer of HfO₂, less this stack's.", "check_against_measurements": "This method missed its check: for six elements, differences between mean shifts were 0.32 V off, where 0.25 was allowed and predicting no change gives 0.44. That supports a large change's direction, and not its size. The other quantities are unchecked. Measured with Al alone, in other stacks: +40 mV for each 10¹⁴/cm² (Suarez-Segovia et al., IEEE Electron Device Letters), and +0.12 V for 0.56 nm of its oxide (Zheng et al., IEEE Transactions on Electron Devices, 2022). No measured shift was compared for Lu.", "limits": "There is no silicon channel, gate metal or fixed charge, and the layer was put at the interface by hand. The potentials have no explicit long-range electrostatics. PET-MAD's energies favour large dipoles more than r²SCAN's do, so it probably exaggerates differences between layers. The slab's free faces can set its gap. The melt's height is fixed by an assumed volume for each oxide, which the added thickness mostly repeats.", "note": "This is one small glass. Its step scatters from glass to glass by 0.6 to 1.2 V, depending on the layer, so only the mean of many is a prediction. A state's shares are as the DFT code divides it among the atoms, and another division would give other shares.", "zero_of_the_shifts": "The blank only adds HfO₂ to HfO₂, which should shift nothing, yet its vacuum step lies 0.26 ± 0.05 V from that of the stack with no layer, for an unknown cause. So the zero of these shifts is unsure by about that much, and those from the blank were mostly more negative than the measured ones. This layer's mean shift is negative from the blank and positive from the stack with no layer, so the calculation doesn't show which way it moves a threshold.", "threshold_shift_of_all_cells_V": {"mean": -0.041, "standard_error": 0.077, "cells": 127, "mean_from_the_stack_with_no_layer": 0.223}, "r2SCAN": {"vacuum_step_hafnia_less_silica_eV": -3.365, "slab_gap_eV": 1.975, "highest_filled_state_shares": {"O": 0.91, "Si": 0.04, "Hf": 0.0, "Al": 0.0, "Lu": 0.05}, "lowest_empty_state_shares": {"O": 0.39, "Si": 0.0, "Hf": 0.61, "Al": 0.0, "Lu": 0.0}, "threshold_shift_V": 1.821, "largest_force_left_eV_per_angstrom": 0.067, "dopants": {"Al": {"effective_coordination_number": 4.2, "oxygen_bond_angstrom": 1.793, "share_of_its_oxygens_on_Si": 0.52, "share_of_its_oxygens_on_Hf": 0.61}, "Lu": {"effective_coordination_number": 5.11, "oxygen_bond_angstrom": 2.205, "share_of_its_oxygens_on_Si": 0.64, "share_of_its_oxygens_on_Hf": 0.36}}, "Si_O_Si_bridges": 37, "oxygens_on_one_Si": 22, "O_O_bonds": 0}, "structure_from_the_learned_potentials": {"cell_angstrom": [10.5, 10.5, 29.0], "elements": "O Si Si Si O O O Si O O O O O O O Si O O Si Si O O Si O O Si O O Si O Si O Si O Si O O O Si O O O O O Si Si O O O Si O O O O Si O O Si O O O O O Si O Si O Si Si Si O O O O O Hf O Hf O O Hf Hf Hf Hf Hf O O O Hf O O O O Hf O Hf O O O O O O O O O O O O O Hf O Hf Hf O Hf Hf O O O O Hf Hf O O O Hf O O Hf O Hf Hf Hf O O O Hf O O O O Hf O O O Al O Al Al Al O O Al O O O O Al Lu O O O O Lu", "tags": "11101010011010101100010010001110100001111110111101101010100001010011101011112111111121212122222122121222122212212221111121112221112222112212212111111111111111111111", "positions_angstrom": [[1.444, 5.621, 16.759], [6.801, 9.428, 10.686], [1.532, 5.182, 11.472], [6.634, 8.382, 7.673], [9.574, 1.86, 9.869], [3.826, 2.789, 8.988], [8.211, 10.236, 11.148], [9.465, 2.589, 8.441], [0.504, 2.255, 7.977], [6.739, 5.264, 11.899], [8.795, 5.155, 16.728], [0.215, 10.23, 7.934], [2.414, 3.509, 15.072], [9.564, 5.928, 6.253], [5.522, 10.38, 10.979], [0.152, 10.073, 6.299], [1.081, 4.791, 13.009], [8.588, 3.672, 13.202], [8.408, 1.641, 6.004], [4.251, 2.934, 7.448], [5.741, 6.997, 7.675], [2.31, 7.369, 14.371], [5.97, 5.375, 7.596], [7.142, 5.053, 6.532], [4.162, 5.755, 13.643], [5.689, 0.572, 6.266], [8.088, 7.968, 7.13], [10.138, 7.206, 8.564], [0.695, 0.632, 13.604], [1.766, 1.316, 10.045], [7.364, 5.06, 10.372], [8.391, 1.663, 7.639], [2.874, 2.496, 10.267], [6.766, 9.087, 9.115], [2.854, 0.858, 6.312], [1.548, 0.157, 5.64], [4.211, 0.313, 5.596], [4.209, 9.601, 15.33], [9.779, 6.872, 10.084], [8.292, 3.816, 10.457], [2.179, 3.893, 10.76], [9.985, 8.232, 10.983], [0.261, 5.724, 10.654], [4.683, 4.481, 7.149], [2.544, 4.418, 16.488], [3.278, 6.949, 13.073], [2.506, 6.444, 11.733], [4.06, 8.292, 12.699], [3.076, 2.492, 6.387], [6.801, 1.483, 16.559], [8.234, 6.431, 10.104], [6.43, 4.784, 9.032], [10.406, 4.018, 15.122], [9.149, 4.119, 8.044], [7.523, 4.84, 13.304], [2.651, 0.53, 7.922], [0.067, 0.104, 12.204], [9.586, 7.378, 7.03], [9.504, 0.503, 5.605], [8.792, 3.213, 5.605], [6.974, 1.133, 5.415], [3.845, 1.988, 11.46], [6.045, 9.573, 6.76], [5.198, 1.212, 11.868], [5.433, 1.809, 7.302], [8.686, 4.574, 6.55], [1.069, 2.192, 13.327], [9.465, 9.45, 11.888], [1.061, 3.611, 14.084], [1.196, 0.878, 8.556], [9.007, 8.905, 13.361], [10.424, 8.464, 6.133], [8.334, 10.125, 19.457], [2.024, 10.392, 14.164], [2.388, 0.54, 16.655], [8.12, 6.521, 18.153], [10.042, 1.118, 21.77], [2.852, 3.882, 19.524], [6.463, 8.082, 17.931], [8.307, 2.483, 20.023], [3.672, 1.055, 15.128], [9.931, 3.654, 19.51], [10.02, 9.018, 19.382], [6.555, 9.321, 19.554], [6.542, 4.897, 23.158], [1.4, 10.255, 19.344], [4.794, 8.849, 23.523], [2.463, 3.195, 17.609], [4.794, 7.481, 22.052], [1.3, 2.407, 19.836], [3.038, 3.647, 21.572], [6.542, 6.365, 21.764], [10.046, 3.646, 21.575], [10.042, 4.896, 23.161], [3.04, 1.117, 21.767], [9.272, 9.757, 15.896], [4.789, 3.6, 23.523], [1.295, 8.846, 23.524], [4.739, 0.549, 13.348], [10.041, 6.365, 21.768], [4.776, 10.248, 19.335], [1.294, 3.599, 23.535], [1.291, 0.788, 23.585], [8.292, 0.792, 23.584], [6.493, 8.674, 14.3], [8.288, 6.044, 23.582], [6.549, 3.644, 21.575], [4.793, 0.79, 23.577], [6.207, 5.383, 18.402], [4.793, 2.231, 22.051], [6.55, 8.894, 21.569], [1.111, 1.273, 18.01], [1.291, 7.48, 22.049], [1.291, 6.042, 23.582], [8.293, 7.483, 22.05], [4.735, 6.646, 17.944], [3.154, 5.71, 18.799], [0.936, 4.974, 19.482], [8.302, 7.854, 16.185], [8.425, 4.924, 19.359], [10.042, 10.143, 23.155], [3.14, 9.116, 19.469], [1.422, 7.716, 19.883], [2.974, 8.143, 17.587], [3.044, 6.366, 21.768], [6.544, 10.146, 23.154], [10.044, 8.895, 21.568], [8.247, 7.661, 19.892], [6.649, 3.55, 19.383], [6.63, 2.127, 18.03], [1.291, 2.233, 22.059], [8.294, 2.235, 22.056], [3.041, 10.142, 23.154], [8.297, 3.6, 23.533], [10.14, 7.274, 18.153], [5.331, 1.674, 15.866], [3.041, 4.895, 23.159], [6.546, 1.117, 21.764], [10.15, 2.737, 17.662], [4.794, 6.042, 23.585], [8.296, 8.849, 23.525], [2.282, 8.791, 15.702], [3.041, 8.894, 21.567], [4.721, 7.683, 19.844], [10.147, 10.331, 17.575], [9.195, 3.453, 16.273], [6.488, 2.071, 12.011], [1.325, 6.436, 18.539], [7.606, 7.826, 13.195], [5.104, 5.548, 15.046], [0.303, 8.452, 15.688], [5.422, 7.036, 16.011], [4.967, 9.309, 13.696], [8.04, 2.237, 15.88], [10.062, 0.633, 14.746], [7.191, 10.312, 16.427], [6.822, 8.18, 11.691], [6.571, 8.453, 16.098], [9.948, 6.378, 15.392], [6.504, 4.7, 14.557], [4.707, 3.071, 19.843], [8.357, 6.298, 13.711], [4.063, 5.013, 16.435], [8.528, 2.21, 11.638]]}, "structure_after_r2SCAN": {"cell_angstrom": [10.5, 10.5, 29.0], "elements": "O Si Si Si O O O Si O O O O O O O Si O O Si Si O O Si O O Si O O Si O Si O Si O Si O O O Si O O O O O Si Si O O O Si O O O O Si O O Si O O O O O Si O Si O Si Si Si O O O O O Hf O Hf O O Hf Hf Hf Hf Hf O O O Hf O O O O Hf O Hf O O O O O O O O O O O O O Hf O Hf Hf O Hf Hf O O O O Hf Hf O O O Hf O O Hf O Hf Hf Hf O O O Hf O O O O Hf O O O Al O Al Al Al O O Al O O O O Al Lu O O O O Lu", "tags": "11101010011010101100010010001110100001111110111101101010100001010011101011112111111121212122222122121222122212212221111121112221112222112212212111111111111111111111", "positions_angstrom": [[1.187, 5.345, 16.634], [6.673, 9.378, 10.672], [1.369, 5.077, 11.392], [6.634, 8.382, 7.673], [9.546, 1.865, 9.877], [3.826, 2.789, 8.988], [8.081, 10.155, 11.16], [9.465, 2.589, 8.441], [0.504, 2.255, 7.977], [6.606, 5.227, 11.888], [8.475, 4.818, 16.586], [0.215, 10.23, 7.934], [2.206, 3.246, 14.91], [9.564, 5.928, 6.253], [5.39, 10.323, 10.953], [0.152, 10.073, 6.299], [0.901, 4.665, 12.931], [8.421, 3.553, 13.278], [8.408, 1.641, 6.004], [4.251, 2.934, 7.448], [5.741, 6.997, 7.675], [2.145, 7.224, 14.258], [5.97, 5.375, 7.596], [7.142, 5.053, 6.532], [3.902, 5.532, 13.489], [5.689, 0.572, 6.266], [8.088, 7.968, 7.13], [10.138, 7.206, 8.564], [0.511, 0.489, 13.536], [1.759, 1.268, 10.055], [7.296, 5.033, 10.378], [8.391, 1.663, 7.639], [2.854, 2.464, 10.241], [6.766, 9.087, 9.115], [2.854, 0.858, 6.312], [1.548, 0.157, 5.64], [4.211, 0.313, 5.596], [3.967, 9.414, 15.245], [9.69, 6.79, 10.037], [8.218, 3.797, 10.551], [2.098, 3.829, 10.716], [9.853, 8.073, 11.053], [0.09, 5.569, 10.574], [4.683, 4.481, 7.149], [2.276, 4.133, 16.345], [3.097, 6.802, 12.958], [2.282, 6.38, 11.63], [3.933, 8.11, 12.606], [3.076, 2.492, 6.387], [6.548, 1.187, 16.424], [8.138, 6.402, 10.074], [6.43, 4.784, 9.032], [10.245, 3.779, 15.063], [9.149, 4.119, 8.044], [7.337, 4.71, 13.285], [2.651, 0.53, 7.922], [-0.091, -0.091, 12.17], [9.586, 7.378, 7.03], [9.504, 0.503, 5.605], [8.792, 3.213, 5.605], [6.974, 1.133, 5.415], [3.803, 1.997, 11.472], [6.045, 9.573, 6.76], [5.094, 1.132, 11.885], [5.433, 1.809, 7.302], [8.686, 4.574, 6.55], [0.76, 2.048, 13.154], [9.276, 9.301, 11.888], [0.84, 3.441, 13.945], [1.196, 0.878, 8.556], [8.755, 8.804, 13.381], [10.424, 8.464, 6.133], [8.006, 9.774, 19.356], [1.852, 10.252, 14.044], [2.094, 0.236, 16.565], [7.758, 6.166, 17.997], [9.687, 0.747, 21.61], [2.514, 3.52, 19.355], [6.117, 7.768, 17.81], [7.967, 2.143, 19.882], [3.42, 0.87, 15.052], [9.578, 3.29, 19.331], [9.678, 8.659, 19.195], [6.219, 8.993, 19.416], [6.187, 4.526, 22.998], [1.042, 9.887, 19.195], [4.439, 8.478, 23.363], [2.175, 2.895, 17.43], [4.439, 7.11, 21.892], [0.949, 2.034, 19.663], [2.683, 3.276, 21.412], [6.187, 5.994, 21.604], [9.691, 3.275, 21.415], [9.687, 4.525, 23.001], [2.685, 0.746, 21.607], [8.971, 9.484, 15.654], [4.434, 3.229, 23.363], [0.94, 8.475, 23.364], [4.545, 0.404, 13.308], [9.686, 5.994, 21.608], [4.44, 9.936, 19.244], [0.939, 3.228, 23.375], [0.936, 0.418, 23.425], [7.937, 0.421, 23.424], [6.259, 8.469, 14.236], [7.934, 5.673, 23.422], [6.194, 3.274, 21.415], [4.438, 0.419, 23.417], [5.87, 5.074, 18.265], [4.438, 1.86, 21.891], [6.195, 8.523, 21.409], [0.723, 0.899, 17.838], [0.937, 7.11, 21.889], [0.936, 5.671, 23.422], [7.938, 7.112, 21.89], [4.392, 6.353, 17.788], [2.836, 5.36, 18.677], [0.604, 4.598, 19.345], [8.018, 7.596, 16.129], [8.092, 4.581, 19.214], [9.687, 9.772, 22.995], [2.81, 8.804, 19.325], [1.08, 7.353, 19.727], [2.73, 7.868, 17.451], [2.689, 5.995, 21.608], [6.19, 9.775, 22.994], [9.689, 8.524, 21.408], [7.914, 7.302, 19.731], [6.311, 3.244, 19.235], [6.395, 1.85, 17.885], [0.936, 1.862, 21.899], [7.939, 1.864, 21.896], [2.686, 9.771, 22.994], [7.942, 3.229, 23.373], [9.828, 6.884, 17.977], [5.069, 1.455, 15.798], [2.686, 4.524, 22.999], [6.191, 0.746, 21.604], [9.813, 2.408, 17.481], [4.439, 5.672, 23.425], [7.941, 8.478, 23.365], [2.038, 8.606, 15.595], [2.686, 8.523, 21.407], [4.378, 7.353, 19.71], [9.777, 9.979, 17.433], [8.909, 3.153, 16.038], [6.416, 1.925, 12.119], [0.991, 6.059, 18.42], [7.386, 7.65, 13.134], [4.821, 5.323, 14.9], [0.053, 8.223, 15.552], [5.116, 6.795, 15.876], [4.762, 9.162, 13.623], [7.774, 1.896, 15.684], [9.949, 0.454, 14.749], [6.892, 10.03, 16.34], [6.675, 8.102, 11.637], [6.284, 8.192, 16.011], [9.719, 6.136, 15.395], [6.262, 4.522, 14.479], [4.372, 2.715, 19.688], [8.166, 6.161, 13.709], [3.781, 4.761, 16.289], [8.457, 2.125, 11.629]]}, "run_times": ["melt and quench of 2 cells with the learned potential PET-MAD, 64 runs (164 atoms): 2,126 to 6,002 s each on 4 vCPUs (AMD EPYC, Intel Xeon).", "r²SCAN relaxation, 128 runs (164 atoms): 113 to 1,000 s each on 16 vCPUs (AMD EPYC, Intel Xeon).", "HSE06 single point, 4 runs (164 atoms): 379 to 558 s each on 16 vCPUs (AMD EPYC)."]}